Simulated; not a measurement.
{"formula": "C9H18B10", "space_group": "P-1", "property": "Bader charges", "method": {"name": "r²SCAN+rVV10, with Bader's analysis of the density", "program": "our DFT code", "known_error": "In our tests on over 100 crystals, our DFT code's and VASP's mean charges of an element differed by 0.01 e in the median, and by about 0.3 e at most, in perchlorates, where our DFT code's match a calculation with all the electrons."}, "notes": ["Sites are numbered by element in the order of the structure's list, and are given only where an element's atoms differ by 0.05 e or more.", "A Bader charge is not an oxidation state: in a salt it's usually smaller, and in an alloy it also counts how the atoms share the space.", "Our own script averages the atoms' charges, and gives any maximum of the density on a bond between two like atoms of a non-metal or metalloid to those atoms.", "The remaining notes are on the crystal's structure and ground state.", "In a crystal of molecules, the gap in r²SCAN+rVV10 was typically 35 to 45% narrower than by G₀W₀ in our tests."], "structure": {"cell": {"a": 6.557, "b": 10.101, "c": 10.318, "alpha": 89.3, "beta": 74.73, "gamma": 83.9}, "sites": [["C", "2i", 0.0002, 0.2267, 0.2912], ["C", "2i", 0.0483, 0.3383, 0.357], ["C", "2i", 0.1009, 0.1856, 0.1642], ["C", "2i", 0.2491, 0.2715, 0.074], ["C", "2i", 0.2458, 0.3808, 0.3351], ["C", "2i", 0.2882, 0.2441, 0.9232], ["C", "2i", 0.3443, 0.2091, 0.6179], ["C", "2i", 0.4354, 0.3205, 0.2434], ["C", "2i", 0.4425, 0.2588, 0.1266], ["H", "2i", 0.0033, 0.3608, 0.6523], ["H", "2i", 0.0378, 0.0697, 0.6805], ["H", "2i", 0.075, 0.6178, 0.558], ["H", "2i", 0.0744, 0.0911, 0.1266], ["H", "2i", 0.1025, 0.7521, 0.0543], ["H", "2i", 0.1218, 0.8312, 0.6504], ["H", "2i", 0.1436, 0.4802, 0.8922], ["H", "2i", 0.1768, 0.3749, 0.0925], ["H", "2i", 0.1994, 0.0047, 0.9371], ["H", "2i", 0.2653, 0.4556, 0.4043], ["H", "2i", 0.2622, 0.7947, 0.4071], ["H", "2i", 0.3626, 0.1975, 0.5112], ["H", "2i", 0.3696, 0.911, 0.1158], ["H", "2i", 0.4055, 0.6161, 0.1423], ["H", "2i", 0.4348, 0.4453, 0.5969], ["H", "2i", 0.4162, 0.677, 0.7286], ["H", "2i", 0.4131, 0.7985, 0.93], ["H", "2i", 0.4923, 0.9725, 0.6449], ["B", "2i", 0.0663, 0.2381, 0.8671], ["B", "2i", 0.1275, 0.3081, 0.7059], ["B", "2i", 0.1481, 0.1329, 0.7234], ["B", "2i", 0.2135, 0.3777, 0.8351], ["B", "2i", 0.2473, 0.0937, 0.8637], ["B", "2i", 0.3868, 0.3585, 0.6732], ["B", "2i", 0.4207, 0.0751, 0.7014], ["B", "2i", 0.4316, 0.7852, 0.3292], ["B", "2i", 0.4852, 0.3199, 0.8148], ["B", "2i", 0.4942, 0.8559, 0.1681]], "relaxed_in": "r²SCAN+rVV10", "starting_structure": "a measured one from the Crystallography Open Database"}, "values": {"mean_charges_e": {"C": -0.44, "H": -0.3, "B": 0.95}, "charges_of_unlike_sites_e": {"C1": -0.03, "C2": -0.05, "C3": -0.08, "C4": 0.08, "C5": -0.05, "C6": -1.82, "C7": -1.95, "C8": -0.03, "C9": -0.07, "H1": -0.6, "H2": -0.6, "H3": 0.04, "H4": 0.07, "H5": -0.6, "H6": 0.05, "H7": -0.6, "H8": 0.06, "H9": -0.6, "H10": 0.04, "H11": -0.6, "H12": 0.14, "H13": -0.6, "H14": -0.59, "H15": -0.6, "H16": 0.05, "H17": 0.07, "H18": -0.6, "B1": 0.94, "B2": 0.97, "B3": 0.97, "B4": 0.92, "B5": 0.91, "B6": 0.95, "B7": 0.97, "B8": 0.95, "B9": 0.95, "B10": 0.93}, "mean_basin_volumes_Å3": {"C": 11.1, "H": 9.0, "B": 5.6}}, "ground_state": {"method": "r²SCAN+rVV10", "program": "our DFT code", "energy_above_hull_meV_per_atom": 133, "magnetic_order": "none"}, "notes_on_the_results": {"notes": ["The basins leave out 3% of the cell, where the density is under 0.001 electrons per bohr³."]}, "run_times": {"this_property": ["Our DFT code, r²SCAN+rVV10 single point with Bader charges (74 atoms, 60 k-points): 62 s on 16 vCPUs (AMD EPYC)."]}}